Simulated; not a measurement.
{"formula": "Bi2SbS4I", "space_group": "C2/m", "property": "effective masses", "method": {"name": "r²SCAN+rVV10 without spin–orbit coupling or phonons, as the bare bands' conductivity masses, averaged over each edge's carriers at 300 K", "program": "The DFT code and BoltzTraP2 26.3.1", "known_error": "Without spin–orbit coupling, masses in compounds of Tl, Pb, Bi, Po or At can be far off, and in our tests on two lead chalcogenides were about four times the measured ones or more."}, "notes": ["A carrier's mass is the harmonic mean over directions.", "The distance to the next band is the least at one k-point, among the states within 0.1 eV of the edge.", "Spin–orbit coupling on its heavy atoms can change the masses markedly.", "Coordinates of k are in the reciprocal axes of the conventional cell.", "The remaining notes are on the crystal's structure and ground state.", "The ground state's two gaps alone don't show whether spin–orbit coupling has inverted the bands.", "Without spin–orbit coupling, the gap in r²SCAN+rVV10 of a compound of Pb, Bi or Po can be far wider than the real one, as it is in PbTe and Bi₂Te₃.", "With spin–orbit coupling a gap in r²SCAN+rVV10 is usually too narrow, unless the bands are inverted, so it needn't be nearer the real one than the gap without."], "caution": "Some of these results are doubtful; see the notes after them.", "values": {"electron_mass_mₑ": 0.21, "electron_masses_by_direction_mₑ": {"along b": 0.14, "along a": 0.18, "normal to the ab plane": 0.65}, "electron_mass_within_layers_mₑ": 0.18, "electron_density_of_states_mass_mₑ": 0.24, "effective_density_of_conduction_states_at_300_K_per_cm3": 2.9e+18, "conduction_bottom_at": "zone-boundary point k = (1, 0, −0.5)", "distance_to_the_next_conduction_band_eV": 0.85, "hole_mass_mₑ": 0.41, "hole_masses_by_direction_mₑ": {"at 19° from the normal to the ab plane": 0.28, "along b": 0.45, "at 19° from a": 0.68}, "hole_mass_within_layers_mₑ": 0.38, "hole_density_of_states_mass_mₑ": 0.62, "effective_density_of_valence_states_at_300_K_per_cm3": 1.2e+19, "valence_top_at": "near k = (0.02, 0.23, 0.49)", "distance_to_the_next_valence_band_eV": 0.58}, "structure": {"cell": {"a": 12.906, "b": 3.971, "c": 9.054, "beta": 114.21}, "sites": [["Bi", "4i", 0.2152, 0, 0.7481], ["Sb", "2a", 0, 0, 0], ["S", "4i", 0.1665, 0, 0.3101], ["S", "4i", 0.3741, 0, 0.0593], ["I", "2d", 0, 0.5, 0.5]], "relaxed_in": "r²SCAN+rVV10", "starting_structure": "a calculated one from the Alexandria database"}, "ground_state": {"method": "r²SCAN+rVV10", "program": "dft", "energy_above_hull_meV_per_atom": 47, "magnetic_order": "none"}, "notes_on_the_results": {"notes": ["Spin–orbit coupling may invert these bands, which would make these masses false."]}, "run_times": {"this_property": ["r²SCAN+rVV10 single point with band energies, 5 runs (8 atoms, 108 k-points): from 5 s (bands at 259 k-points) to 11 s (bands at 320 k-points) on 16 vCPUs, summing to 38 s.", "r²SCAN+rVV10 single point with band energies (8 atoms, 108 k-points, bands at 1 k-point): 18 s on 4 vCPUs (Intel Xeon).", "BoltzTraP2, band interpolation and Boltzmann transport (8 atoms, 2 bands, 593 irreducible k-points): 5 s on 4 vCPUs (AMD EPYC).", "Together these used 12 vCPU-minutes."]}}